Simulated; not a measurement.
{"formula": "Sr3Ga4O9", "space_group": "P-1", "property": "point defect", "of": {"defect": "La on Sr's site", "site": ["Sr", "2i", 0.0587, 0.0521, 0.1889]}, "method": {"name": "r²SCAN supercell at one k-point, searched from several starting structures in PBEsol, corrected for its size, and set against HSE06's band edges, with the energies of the states that are stable or nearly so from a larger supercell of 256 atoms", "program": "VASP 6.6.1, with our DFT code for the band edges and the permittivity, and pydefect 0.10.1 for the correction", "known_error": "Twenty donors' levels were 0.15 eV from measured ones on average, but the seven deeper than 0.1 eV were 0.4 off and the worst 1.4; formation energies were 0.5 eV off for Schottky and Frenkel pairs, nearly all in halides, and a like calculation of neutral oxygen vacancies was 0.8 eV off; those tests had no larger supercell."}, "notes": ["The remaining notes are on the crystal's structure and ground state.", "The gap in r²SCAN is typically 20 to 30% too narrow, by our tests."], "caution": "Some of these results are doubtful; see the notes after them.", "structure": {"cell": {"a": 6.752, "b": 8.037, "c": 9.721, "alpha": 85.1, "beta": 72.56, "gamma": 74.36}, "sites": [["Sr", "2i", 0.0587, 0.0521, 0.1889], ["Sr", "2i", 0.1855, 0.5684, 0.177], ["Sr", "2i", 0.3132, 0.2148, 0.4605], ["Ga", "2i", 0.2511, 0.7496, 0.4434], ["Ga", "2i", 0.3355, 0.5515, 0.7336], ["Ga", "2i", 0.3906, 0.1709, 0.8006], ["Ga", "2i", 0.4388, 0.8055, 0.919], ["O", "2i", 0.0195, 0.8168, 0.3761], ["O", "2i", 0.206, 0.3734, 0.7632], ["O", "2i", 0.2171, 0.7409, 0.6383], ["O", "2i", 0.2425, 0.0155, 0.8984], ["O", "2i", 0.292, 0.2423, 0.2027], ["O", "2i", 0.3016, 0.6359, 0.9123], ["O", "2i", 0.377, 0.5223, 0.371], ["O", "2i", 0.4104, 0.801, 0.1143], ["O", "2i", 0.4368, 0.8973, 0.3849]], "relaxed_in": "r²SCAN", "starting_structure": "a calculated one from the Materials Project"}, "values": {"host_band_gap_eV": 4.64, "stable_charges": [1], "further_charges_may_be_stable": true, "transition_levels": [], "formation_energy_with_fermi_level_at_valence_band_top_eV": {"+1": -3.29}, "formation_energy_with_fermi_level_in_mid_gap_eV": -0.97, "growth_for_these_energies": {"favours_the_defect": "most", "chemical_potentials_from_elements_at_0_K_eV": {"La": -3.67, "Sr": -2.37}, "in_equilibrium_with": ["solid SrGa₄ from the Materials Project", "solid La₄Ga₂O₉ from the Materials Project", "solid SrLaGa₃O₇ (structure by analogy)"]}}, "ground_state": {"method": "r²SCAN", "program": "our DFT code", "energy_above_hull_meV_per_atom": 0, "magnetic_order": "none"}, "notes_on_the_results": {"notes": ["Charges from +1 to −1 were calculated, in a supercell of 96 atoms whose images lie 11.8 Å apart. There, at one mean-value k-point, away from Γ, VASP relaxed 53 defect structures with PBEsol, and then, with r²SCAN, the best at each charge that the defect held. A relaxation stops, often at its first step in the second functional, once it is predicted to gain under 4 meV more in the first or 8 meV in the second, and that gain is counted. One that runs out of steps may have up to 50 meV left. The size correction (after Kumagai and Oba) uses a static permittivity of 8.3 to 10.1 by axis. Each of three sites of Sr had its own search through the charges. The numbers here are for the site Sr1, on which the defect costs least in r²SCAN, to within 0.05 eV, at a charge of −1.", "Aligned by the mean electrostatic potential, HSE06's valence-band top lies 0.77 eV below r²SCAN's, and its conduction-band bottom 0.33 eV above r²SCAN's, whose gap is 3.53 eV with the supercell's settings. Unless it is said below, a deep level stays put while those edges move, so its depth changes by that edge's shift.", "With r²SCAN, VASP also relaxed the states that are stable or nearly so in a larger supercell, of 256 atoms whose images lie 15.7 Å apart, and corrected them likewise. That changed their energies by +0.01 eV at +1 and 0.00 eV at −1. The results include those changes, while the structures and any other state's energy are the first cell's. Counting from the valence-band top, the first cell alone gave (+1/−1) at 4.38 eV. Not all of that is settled.", "At a charge of +1, it has 6 O at 2.38 to 2.66 Å, where Sr had 6 O at 2.45 to 2.73 Å. At a charge of −1, it has 6 O at 2.29 to 2.60 Å, where Sr had 6 O at 2.45 to 2.73 Å, and one O atom has moved 1.4 Å off its site.", "Where La has a partly filled d or f shell, its levels are less sure, since r²SCAN misplaces such a shell. At a charge of −1 the extra electrons spread widely from each of the search's usual starting structures that settled in PBEsol, whose conduction band lies too low. So four distorted starting structures were relaxed again at a k-point where that band lies 0.80 eV higher. The lowest structure that kept those electrons localised was relaxed in r²SCAN at the usual k-point, and kept them there too.", "The levels on the other sites are only for information, and are from r²SCAN's energies in the first supercell, counted from HSE06's valence-band top. On Sr3 it costs 0.07 eV more in mid-gap, and has (+1/−1) at 4.39 eV. On Sr2 it costs 0.06 eV more in mid-gap, and has (+1/−1) at 4.37 eV.", "At a charge of −1, but for the move of the conduction-band bottom to HSE06's, electrons are bound hardly more deeply than in the perfect crystal, if at all, and may lie on the host. So that charge isn't counted. Whether a charge more negative than +1 is stable isn't known, since that turns on an energy that this method can't give.", "These numbers aren't settled, and are only for information. With the Fermi level at the valence-band top, the formation energy came out at 5.46 eV at a charge of −1. Counted from the valence-band top, the runs put the level (+1/−1) at 4.38 eV.", "O₂ is taken as no richer than at 1000 K and 1 bar, and all else is at 0 K. With the Fermi level less than 3.29 eV above the valence-band top its energy is below zero, so it would form until it had pushed the Fermi level back.", "This La has its usual valence at a charge of +1, so at −1 the last electrons may be trapped on the host's atoms beside it. Only the nearest neighbours are listed, so longer bonds may be left out. An element's sites are numbered in the order in which the structure lists them. HSE06 often makes so wide a gap too narrow, by a few tenths of an eV or, in the widest, by over 2 eV, so levels may lie further from one edge or both than is given, and one just inside the true gap may be missed. The edges' error also passes into the formation energies of charged states, and of those with a shallow or localised carrier."]}, "run_times": {"this_property": ["Our DFT code, r²SCAN single point (32 atoms, 24 k-points): 13 s on 4 vCPUs (Intel Xeon 6975P-C).", "Our DFT code, HSE06 single point with band energies (32 atoms, 12 k-points, bands at 7 k-points): 5.2 min on 16 vCPUs (AMD EPYC).", "Our DFT code, r²SCAN single point with band energies (32 atoms, 60 k-points, bands at 4 k-points): 36 s on 4 vCPUs (AMD EPYC 9R45).", "Our DFT code, r²SCAN DFPT Γ-point phonons, permittivity and Born charges with their ground state (32 atoms, 24 k-points, further k-points of its own for the field's response): 2.4 min on 16 vCPUs (AMD EPYC).", "pydefect, finite-size charge corrections, 58 runs: 2 to 4 s each on 4 vCPUs, summing to 2.3 min.", "Its runs, timed or not, include those on the perfect crystal, and any on an element, but not those behind its hull of competing phases."]}}